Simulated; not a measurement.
{"formula": "Rb2ThTeO6", "space_group": "Fm-3m", "property": "band gap", "method": {"name": "HSE06, without phonons or spin–orbit coupling, but for the values that name the coupling", "program": "dft", "known_error": "In our tests on crystals other than halides to which it gave 4 to 6 eV, HSE06 missed 14 measured band gaps by 0.4 eV on average, nearly always too narrow, and 28 edges of absorption by as much, either way."}, "notes": ["The change that spin–orbit coupling makes to the gap is from HSE06 made self-consistent with it."], "values": {"band_gap_eV": 4.82, "gap_type": "indirect", "valence_top_at": "Γ", "conduction_bottom_at": "X", "least_direct_gap_eV": 4.85, "least_direct_gap_at": "X", "band_gap_with_spin_orbit_eV": 4.83, "least_direct_gap_with_spin_orbit_eV": 4.86}, "structure": {"cell": {"a": 8.504}, "sites": [["Rb", "8c", 0.25, 0.25, 0.25], ["Th", "4a", 0, 0, 0], ["Te", "4b", 0.5, 0.5, 0.5], ["O", "24e", 0.2713, 0, 0]], "relaxed_in": "r²SCAN", "starting_structure": "a calculated one from the Alexandria database"}, "ground_state": {"method": "r²SCAN", "program": "dft", "energy_above_hull_meV_per_atom": 0, "band_gap_eV": 3.73, "band_gap_with_spin_orbit_eV": 3.74, "magnetic_order": "none"}, "run_times": {"this_property": ["HSE06 single point with band energies, 2 runs (10 atoms, 3×3×3 k-mesh): 8 s (bands at 3 k-points) and 11 s (bands at 1 k-point) on 16 vCPUs (Intel Xeon).", "HSE06+SOC single point with band energies (10 atoms, 3×3×3 k-mesh, bands at 1 k-point): 40 s on 16 vCPUs (Intel Xeon).", "Together these used 16 vCPU-minutes."]}}